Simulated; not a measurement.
{"formula": "RbNaUCl6", "space_group": "P-31c", "property": "band gap", "method": {"name": "HSE06, without phonons or spin–orbit coupling", "program": "dft", "known_error": "We have no test on such magnets, and in our tests on four magnetic dioxides of actinides HSE06 missed the measured gap by 0.3 eV on average."}, "notes": ["Spin–orbit coupling, which is left out, splits a partly filled f shell, and may change this gap markedly.", "Coordinates of k are in the reciprocal axes of the conventional cell.", "The remaining notes are on the crystal's structure and ground state.", "The ground state's moments on uranium are the spins alone, without the orbital moments that spin–orbit coupling brings. The real moments on uranium, and their order, may be quite different, or they may vanish.", "r²SCAN+U can choose the wrong magnetic order, or give one to a crystal that really has none."], "caution": "Some of these results are doubtful; see the notes after them.", "structure": {"cell": {"a": 7.103, "c": 14.207}, "sites": [["Rb", "2b", 0, 0, 0], ["Na", "2c", "1/3", "2/3", 0.25], ["U", "2d", "2/3", "1/3", 0.25], ["Cl", "12i", 0.018, 0.3778, 0.6422]], "relaxed_in": "r²SCAN+U (U = 1 eV on uranium)", "starting_structure": "a calculated one from the Alexandria database"}, "values": {"band_gap_eV": 3.33, "gap_type": "direct", "valence_top_at": "M", "conduction_bottom_at": "M", "least_direct_gap_eV": 3.33, "band_gap_with_spin_orbit_eV": null, "sizes_of_the_largest_moments_within_atomic_spheres_μB": {"U": 1.88}}, "ground_state": {"method": "r²SCAN+U", "program": "dft", "energy_above_hull_meV_per_atom": 0, "band_gap_eV": 1.93, "band_gap_with_spin_orbit_eV": 1.58, "magnetic_order": "ferromagnetic", "kind_of_order_is_decided_in_this_method": false}, "notes_on_the_results": {"notes": ["Both edges belong to the majority spin.", "The valence bands are as high at a point near k = (0.63, −0.25, 0.04), to within 0.01 eV.", "HSE06's state is the lower of two that were found with the d or f orbitals filled differently, by 92 meV per atom.", "HSE06 with spin–orbit coupling isn't set up here for magnets. The change that the coupling makes in r²SCAN+U would leave a gap of 2.98 eV, but what it does to this partly filled shell there needn't hold in HSE06.", "The remaining notes are on the crystal's structure and ground state.", "The magnetic order is undecided, since the lowest states are too close to rank with confidence. The spins lie 7.1 Å or more apart and hardly couple, so they would be paramagnetic at all but the lowest temperatures."]}, "run_times": {"this_property": ["HSE06 single point with band energies (18 atoms, 12 k-points, bands at 3 k-points, spin-polarised): 3.1 min on 16 vCPUs (AMD EPYC).", "HSE06 single point with band energies (18 atoms, 12 k-points, bands at 3 k-points, spin-polarised): 2.6 min on 32 vCPUs (Intel Xeon).", "PBEsol+U single point, 2 runs (18 atoms, 4 k-points, spin-polarised): 16 to 18 s each on 4 vCPUs (Intel Xeon).", "PBEsol+U search for the lowest filling of the orbitals (18 atoms, 4 k-points, spin-polarised, light settings): 61 s on 4 vCPUs (Intel Xeon).", "Together these used 2.3 vCPU-hours."]}}